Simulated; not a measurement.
{"series": "Loss of OEt from M(NMe2)3(OEt) as a radical, in the gas", "what_changes": "the central atom, M", "about": "These values are gathered from the members' own records, and the series may have further members that aren't given here. A pair of members is compared in the methods that have both. The methods disagree on it if two put it in opposite orders, each by more than any stated margin, and it's otherwise too close to tell if one is within that margin. Signs are counted likewise. A percentage is null where the mean size is within the margin. Agreement between methods doesn't show that they're right.", "quantities": [{"quantity": "the reaction's enthalpy at 298 K, in kJ/mol", "methods_and_checks": [{"for": ["Ti(NMe2)3(OEt)", "Zr(NMe2)3(OEt)", "Hf(NMe2)3(OEt)"], "about": "Single points, in Gaussian bases, on PBE0-D3(BJ) structures, with shared vibrational and spin–orbit terms. CCSD(T) is in a triple-zeta basis, with MP2's correction to quadruple zeta. A member may never have been made. The check that follows covers only the members that are marked as within it. On 30 measured transition metals' bond enthalpies (nearly all to F, Cl or methyl, and none of them to Zr or Hf), ωB97M-V is off by a mean of 18 kJ/mol (4.8%), and passes the marks that were set beforehand."}, {"for": ["Si(NMe2)3(OEt)"], "about": "Single points, in Gaussian bases, on PBE0-D3(BJ) structures, with shared vibrational and spin–orbit terms. CCSD(T) is in a triple-zeta basis, with MP2's correction to quadruple zeta. A member may never have been made. The check that follows covers only the members that are marked as within it. On 36 measured main-group bond enthalpies (nearly all to H, halogens or alkyls, and none of them to Ga or In), ωB97M-V is off by a mean of 10 kJ/mol (3.1%), and passes the marks that were set beforehand."}], "members": [{"member": "Ti(NMe2)3(OEt)", "note": "ωB97M-V's reaction energy is 38 kJ/mol below CCSD(T)'s 474 (both electronic), so the main value is unsure.", "ωB97M-V": 421.6, "PBE0-D3(BJ)": 417.3, "r²SCAN-D4": 433.4, "ωB97M(2)": 448.8, "CCSD(T)": 459.7}, {"member": "Zr(NMe2)3(OEt)", "ωB97M-V": 481.6, "PBE0-D3(BJ)": 458.8, "r²SCAN-D4": 454.6, "ωB97M(2)": 485.3, "CCSD(T)": 488.0}, {"member": "Hf(NMe2)3(OEt)", "ωB97M-V": 505.3, "PBE0-D3(BJ)": 480.7, "r²SCAN-D4": 477.8, "ωB97M(2)": 509.2, "CCSD(T)": 516.6}, {"member": "Si(NMe2)3(OEt)", "ωB97M-V": 511.1, "PBE0-D3(BJ)": 474.4, "r²SCAN-D4": 467.0, "ωB97M(2)": 510.5, "CCSD(T)": 514.3}], "agreement": {"margin": 4.0, "all methods": {"on_each_member's_sign": {"agree": 4, "disagree": 0}, "on_each_pair's_order": {"agree": 5, "disagree": 1}}, "PBE0-D3(BJ) against ωB97M-V": {"on_each_member's_sign": {"agree": 4, "disagree": 0}, "on_each_pair's_order": {"agree": 5, "disagree": 1}, "mean_difference": -22.1, "mean_absolute_difference_as_percent_of_the_mean_size": 4.6, "mean_absolute_difference_in_changes_between_members_as_percent_of_their_mean_size": 33.9}, "r²SCAN-D4 against ωB97M-V": {"on_each_member's_sign": {"agree": 4, "disagree": 0}, "on_each_pair's_order": {"agree": 5, "disagree": 1}, "mean_difference": -21.7, "mean_absolute_difference_as_percent_of_the_mean_size": 5.8, "mean_absolute_difference_in_changes_between_members_as_percent_of_their_mean_size": 57.6}, "ωB97M(2) against ωB97M-V": {"on_each_member's_sign": {"agree": 4, "disagree": 0}, "on_each_pair's_order": {"agree": 5, "disagree": 0, "too_close_to_tell": 1}, "mean_difference": 8.55, "mean_absolute_difference_as_percent_of_the_mean_size": 1.8, "mean_absolute_difference_in_changes_between_members_as_percent_of_their_mean_size": 28.6}, "CCSD(T) against ωB97M-V": {"on_each_member's_sign": {"agree": 4, "disagree": 0}, "on_each_pair's_order": {"agree": 5, "disagree": 0, "too_close_to_tell": 1}, "mean_difference": 14.7, "mean_absolute_difference_as_percent_of_the_mean_size": 3.1, "mean_absolute_difference_in_changes_between_members_as_percent_of_their_mean_size": 37.5}}}, {"quantity": "the length of the bond that breaks, in Å", "methods_and_checks": ["Relaxed in PBE0-D3(BJ), in the DFT code. On 33 measured gas-phase bond lengths, PBE0-D3(BJ) is off by a mean of 0.009 Å (0.5%), and passes the marks that were set beforehand."], "members": [{"member": "Ti(NMe2)3(OEt)", "PBE0-D3(BJ)": 1.81}, {"member": "Zr(NMe2)3(OEt)", "PBE0-D3(BJ)": 1.946}, {"member": "Hf(NMe2)3(OEt)", "PBE0-D3(BJ)": 1.931}, {"member": "Si(NMe2)3(OEt)", "PBE0-D3(BJ)": 1.647}]}]}